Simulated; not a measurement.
{"formula": "FeSe2", "space_group": "Pnnm", "property": "relaxed structure and ground state", "method": {"name": "BLYP", "program": "dft", "in_general": "The crystal is relaxed with density functional theory in a plane-wave PAW code, using BLYP, a GGA functional, with spin. DFT starts from a learned potential's guess (PET-MAD or PET-OMat) where that lies near the starting structure, and from the starting structure too where the guess goes far. A few collinear magnetic orders are tried wherever a moment survives, and the relaxation keeps the starting symmetry unless such an order lowers it. All this is at 0 K, for perfectly ordered crystals, without zero-point energy, spin–orbit coupling, a Hubbard U or long-range dispersion forces."}, "values": {"volume_Å3_per_atom": 17.9, "density_g_per_cm3": 6.61, "formation_energy_eV_per_atom": -0.238, "band_gap_eV": 0.33, "least_direct_gap_eV": 0.74, "magnetic_order": "none"}, "structure": {"cell": {"a": 4.934, "b": 5.917, "c": 3.678}, "sites": [["Fe", "2a", 0, 0, 0], ["Se", "4g", 0.2181, 0.368, 0]], "relaxed_in": "BLYP", "starting_structure": "a measured one from the Crystallography Open Database", "before_relaxation": {"space_group": "Pnnm", "cell": {"a": 4.788, "b": 5.778, "c": 3.582}, "sites": [["Fe", "2a", 0, 0, 0], ["Se", "4g", 0.2148, 0.3692, 0]]}}, "measured": ["Measured at 198 K: a = 4.788 Å, b = 5.778 Å and c = 3.582 Å (Lavina et al., Crystals, 2018; COD 9017436). The relaxed volume is 8.4% larger. In the measured cell, the relaxed fractional coordinates put every atom within 0.02 Å of its measured place."], "notes_on_the_results": {"notes": ["Relaxed FeSe₂: space group Pnnm, 6 atoms in the primitive cell, 17.90 Å³ per atom, 6.61 g/cm³", "Neighbours: Fe has 6 Se at 2.43 Å [FeSe₆ octahedron, angles 82 to 98°]. Se has 3 Fe at 2.43 Å and 1 Se at 2.66 Å. The shortest Fe–Fe distance is 3.68 Å.", "Formation energy: −0.238 eV per atom, from ferromagnetic bcc Fe (space group Im-3m) and trigonal Se (space group P3_121).", "Magnetism: no moments. No lower state came from starting with parallel or opposed spins.", "Band gap (BLYP): 0.33 eV, indirect, from a point near k = (0.37, 0, 0) to the zone-boundary point k = (0, 0.5, 0.5). The least direct gap is 0.74 eV, at a point near k = (0.01, 0.44, 0.39). Here k is in the reciprocal axes of the conventional cell."]}, "run_times": {"this_calculation": ["BLYP single point, 12 runs: from 4 s (6 atoms, 120 k-points, light settings) to 98 s (12 atoms, 150 k-points, spin-polarised, light settings) on 4 vCPUs, summing to 4.8 min.", "BLYP single point, 2 runs (12 atoms, spin-polarised, light settings): 2.5 min (189 k-points) and 4.0 min (144 k-points) on 16 vCPUs.", "BLYP relaxation (6 atoms, 200 k-points, 6 steps): 38 s on 4 vCPUs (Intel Xeon).", "BLYP single point, with its SCF unconverged (12 atoms, 189 k-points, spin-polarised, light settings): 8.9 min on 4 vCPUs (Intel Xeon).", "BLYP single point with band energies, 5 runs (6 atoms, 210 k-points): from 3 s (bands at 15 k-points) to 8 s (bands at 214 k-points) on 4 vCPUs (AMD EPYC), summing to 24 s.", "Together these used 2.7 vCPU-hours."]}}